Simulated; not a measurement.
{"formula": "Y4C3", "space_group": "I-43d", "property": "core-level binding energy in X-ray photoemission", "of": {"line": "Y 3d5/2"}, "method": {"name": "HSE06 without the valence electrons' spin–orbit coupling, with a core electron taken out of one atom in a supercell of 56 atoms, and the valence electrons relaxed (ΔSCF)", "program": "dft", "known_error": "In our tests without moments, this calculation in HSE06 put 15 measured lines of elements past Ti too low by 0.4 to 2.8 eV, so only differences between one element's crystals should be set against measurements."}, "notes": ["The hole leaves the supercell charged. The DFT code adds 0.15 eV for its periodic images, with the electrons' permittivity of 13.8 that it gives in r²SCAN.", "Counted from the valence band's top, an energy tells as much of that top as of the atom's charge, and a spectrum that is counted from the Fermi level would lie higher.", "The energies are the calculation's own, with no measured line to set their scale. In the supercell, the DFT code's search for a lower state of the electrons was off. Satellites, vibrations and surfaces are left out.", "The remaining notes are on the crystal's structure and ground state.", "In an intermetallic compound, boride, carbide or silicide of a transition metal, the gap in r²SCAN can be too wide as well as too narrow."], "values": {"binding_energy_from_the_valence_band_top_eV": 154.26, "counted_from": "the valence band's top"}, "structure": {"cell": {"a": 7.879}, "sites": [["Y", "16c", 0.0447, 0.0447, 0.0447], ["C", "12a", 0.375, 0, 0.25]], "relaxed_in": "r²SCAN", "starting_structure": "a calculated one from the Alexandria database"}, "ground_state": {"method": "r²SCAN", "program": "dft", "energy_above_hull_meV_per_atom": 52, "magnetic_order": "none"}, "notes_on_the_results": {"notes": ["The same calculation in plain r²SCAN gives 155.81 eV. Part of that difference is the core's own, and alike in all of the element's crystals."]}, "run_times": {"this_property": ["HSE06 single point (14 atoms, 32 k-points): 18 s on 16 vCPUs (AMD EPYC).", "r²SCAN DFPT permittivity and Born charges with their ground state (14 atoms, 5×5×5 k-mesh, 7×7×7 k-mesh for the density and further k-points of its own for the field's response): 30 s on 16 vCPUs (AMD EPYC).", "pydefect, image-charge correction: 2 s on 4 vCPUs (AMD EPYC).", "HSE06 ΔSCF core-level binding energy from a ground state and a spin-polarised core-hole run (56 atoms, 2×2×2 k-mesh): 9.2 min on 32 vCPUs (AMD EPYC).", "r²SCAN single point (14 atoms, 32 k-points): 9 s on 4 vCPUs (AMD EPYC).", "r²SCAN ΔSCF core-level binding energy from a ground state and a spin-polarised core-hole run (56 atoms, 2×2×2 k-mesh): 57 s on 16 vCPUs (AMD EPYC).", "Together these used 5.4 vCPU-hours."]}}